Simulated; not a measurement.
{"formula": "LaNiCuGe2", "space_group": "P4/nmm", "property": "orbital make-up of the electronic states", "method": {"name": "r²SCAN, with Löwdin's projections of the states", "program": "our DFT code", "known_error": "In our tests on 61 crystals, our DFT code and VASP agreed within 0.05 eV on a centre and 1 point on a share nine times in ten, but another choice of orbitals often changes a share by 10 to 60% of itself, and typically moves a centre by 0.1 eV, or by 0.3 for an early metal's d and 0.7 for a metal's p."}, "notes": ["Our DFT code projects the states on free atoms' orbitals, made orthogonal by Löwdin's method, and our own script averages over energy, so counts and shares are approximate.", "A shell's centre is the mean energy of the middle 80% of its filled states, over all its element's atoms, and its marks are the means around their 10% and 90% points. Its count includes its share of the bonds, so a formally empty shell has one too.", "Energies are from the Fermi level, and states are counted down to −12 eV, or −17 for La 5d, Ge 4s and Ge 4p. A shell may have gaps between its marks, so its centre is a mean and needn't be a level. Weight in a distant band can pull a mark far out, and the centre too.", "Densities of states are of both spins, and are converged to about 5%, except beside narrow peaks and in dips. Those at the Fermi level are averaged over about 0.1 eV, so beside a steep edge they take in its tail.", "The rest of the states lies in shells that aren't named, such as most elements' outer s, or in no orbital, as between the atoms. Most metals' empty p shells aren't projected on, so their neighbours' counts and shares take in part of that weight.", "The d shell of La is wide enough to take in part of the neighbours' states, so its weight in the filled states and at the Fermi level can be too high.", "The f shell of La is empty in the free atom, so its count is mixed in from other states, and its weight in the filled states and at the Fermi level depends much on the projection."], "values": {"filled_shells": {"La 5d": {"electrons_per_atom": 2.3, "centre_eV": -2.77, "lower_mark_eV": -8.4, "upper_mark_eV": -0.4}, "La 4f": {"electrons_per_atom": 0.2, "centre_eV": -1.83, "lower_mark_eV": -5.3, "upper_mark_eV": -0.2}, "Ni 3d": {"electrons_per_atom": 8.8, "centre_eV": -2.13, "lower_mark_eV": -3.5, "upper_mark_eV": -1.1}, "Cu 3d": {"electrons_per_atom": 9.7, "centre_eV": -3.18, "lower_mark_eV": -4.0, "upper_mark_eV": -2.2}, "Ge 4s": {"electrons_per_atom": 1.4, "centre_eV": -8.75, "lower_mark_eV": -10.6, "upper_mark_eV": -4.0}, "Ge 4p": {"electrons_per_atom": 3.1, "centre_eV": -3.04, "lower_mark_eV": -6.6, "upper_mark_eV": -0.7}}, "states_at_the_fermi_level_per_eV_per_atom": 0.4, "mean_states_per_eV_per_atom_in_ranges_from_the_fermi_level": {"−1.5 to 0 eV": 0.69, "−0.3 to 0 eV": 0.41, "0 to 0.3 eV": 0.41, "0 to 1.5 eV": 0.31}, "shares_at_the_fermi_level_percent": {"Ge 4p": 32, "Ni 3d": 24, "La 5d": 23, "Cu 3d": 6, "La 4f": 4, "Ge 4s": 4, "the rest": 6}, "states_at_the_fermi_level_per_eV_per_atom_of_its_element": {"La 5d": 0.46, "La 4f": 0.087, "Ni 3d": 0.47, "Cu 3d": 0.11, "Ge 4s": 0.042, "Ge 4p": 0.32}}, "structure": {"origin_choice": 2, "cell": {"a": 4.217, "c": 9.851}, "sites": [["La", "2c", 0.25, 0.25, 0.2516], ["Ni", "2c", 0.25, 0.25, 0.6178], ["Cu", "2a", 0.75, 0.25, 0], ["Ge", "2b", 0.75, 0.25, 0.5], ["Ge", "2c", 0.25, 0.25, 0.8631]], "relaxed_in": "r²SCAN", "starting_structure": "a calculated one from the Open Quantum Materials Database"}, "ground_state": {"method": "r²SCAN", "program": "our DFT code", "energy_above_hull_meV_per_atom": 0, "magnetic_order": "none"}, "notes_on_the_results": {"notes": ["Within 1.5 eV of the Fermi level the density of states, per eV and atom and averaged over about 0.1 eV, is highest (0.97) at −1.40 eV. Within 1.5 eV of the Fermi level it is lowest (0.18) at +1.05 eV."]}, "run_times": {"this_property": ["Our DFT code, r²SCAN single point with density of states (10 atoms, 324 k-points, 1,792-point k-mesh for the density of states): 18 s on 16 vCPUs (AMD EPYC)."]}}